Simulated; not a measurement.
{"title": "The residual resistivity of W (bcc) with Al on sites of W, 3.0 for each 100 of all its sites", "composition, at.%": {"W": 97.0, "Al": 3.0}, "the perfect crystal": "W (bcc), Im-3m (229)", "series": ["The residual resistivity of W (bcc) with Al on sites of W", "The residual resistivity of W (bcc) with defects, about 3 for each 100 of all the crystal's sites", "The residual resistivity of metals with Al on sites of the host, about 3 for each 100 of all the crystal's sites"], "method": "The Kubo–Greenwood formula, summed by our own script on the levels and velocities of plane-wave PAW DFT in VASP 6.6.1, in r²SCAN, PBEsol and LDA, all on structures that PBEsol relaxed at 400 eV on 2×2×2 k-points. Each method has one self-consistent run on each cell, on 8 other inequivalent k-points, at 400 eV, with a Gaussian smearing of 0.1 eV and the PBE PAW datasets Al and W. The runs have no spin, and no moments were tried. A periodic cell conducts perfectly by itself, so each one's conductivity, as a mean over directions, was summed with an added scattering rate η of 0.1 to 0.5 eV (a Lorentzian's half width), and fitted to 1/(ρ + aη) + cη. The result is the cells' mean ρ, and the extrapolation is our own. The atoms are at rest, so it leaves out phonons, as well as grain boundaries, surfaces, spin–orbit coupling and localisation beyond the cell.", "structures found by": "Three supercells of different shapes each had 200 W sites. In each, 6 random W atoms were replaced by Al. Each cell was shaken and relaxed on the learned potential PET-MAD, and PBEsol then relaxed its atoms and its cell. The disorder is frozen in, and wasn't annealed. We didn't calculate whether the crystal would hold so much, or would hold it in this form, so a real film may instead have other defects, clusters or a second phase.", "our tests": "We compared about 680 of our results with about 3 defects for each 100 sites, in PBEsol, with the dilute limit by another method and program, which they needn't match exactly. In hosts with ample carriers, about 530 defects with no spin gave a median of 0.99 times that limit, with four fifths between 0.78 and 1.22 times, and all between 0.3 and 2.5. Another 70 weak scatterers, whose limit is under 5 µΩ·cm, gave 0.8 to 2.3 times, and 34 that were run with spin 0.2 to 1.9. In semimetals and other hosts with few carriers, 46 gave 0.1 to 3.3 times. That leaves out the cases that we call unresolved and ten whose guests lay in another place, and no larger amount was compared. The functionals share these errors, so their spread is no bound on them.", "lab check": "This method narrowly passed its lab check on crystals. r²SCAN (or PBEsol, for three with moments) was off by a factor of 1.32 on average, where our limit for passing is 1.35, against the measured residual resistivities of 21 crystals with 2 to 26% of vacancies or solutes. It gave 0.6 to 1.3 times the measured value, but 3.5 times for one nitride whose perfect crystal is unstable. It put in the right order all ten pairs that differ only in amount, and whose measured values differ by over 20%. None had interstitials or exchanged atoms, and none was of NiAl, TiN, Ru, Mo, Rh or Ir.", "doubts": ["Spin–orbit coupling, which these values lack, raised the resistivity of a lone defect of their sort by 46% in our other runs."], "results": {"r²SCAN": {"the residual resistivity, in µΩ·cm": 24.4, "the same from each cell alone, µΩ·cm": [23.6, 24.0, 25.7], "the same from η of 0.2 to 0.6 eV, µΩ·cm": 28.4, "the same for the perfect crystal, which should give zero, µΩ·cm": 0.1, "states at the Fermi level, per eV and atom": 0.38, "the perfect crystal's states there": 0.4}, "PBEsol": {"the residual resistivity, in µΩ·cm": 21.6, "the same from each cell alone, µΩ·cm": [19.7, 22.4, 22.8], "the same from η of 0.2 to 0.6 eV, µΩ·cm": 24.9, "the same for the perfect crystal, which should give zero, µΩ·cm": 0.1, "states at the Fermi level, per eV and atom": 0.42, "the perfect crystal's states there": 0.44}, "LDA": {"the residual resistivity, in µΩ·cm": 20.9, "the same from each cell alone, µΩ·cm": [19.8, 20.6, 22.4], "the same from η of 0.2 to 0.6 eV, µΩ·cm": 23.8, "the same for the perfect crystal, which should give zero, µΩ·cm": 0.1, "states at the Fermi level, per eV and atom": 0.43, "the perfect crystal's states there": 0.45}}, "the methods' range, as % of their mean": 16, "the resistivity over the number of defects for each 100 of all the sites, µΩ·cm": {"r²SCAN": 8.1, "PBEsol": 7.2, "LDA": 7.0}, "each element's rough share of the states at the Fermi level within the atoms' spheres, in r²SCAN, %": {"W": 100, "Al": 0}, "the relaxed cells, in PBEsol": {"density, g/cm³": 19.2, "the perfect crystal's density, g/cm³": 19.7, "swelling over the perfect crystal with as many sites, % by volume (unsure by 0.5 points or more)": -0.2, "the largest principal strain of any cell against the perfect crystal, at equal volumes, % (unsure by up to 2 points)": 0.1, "rms move of the atoms from their sites, Å": 0.02, "shortest and typical distance from an atom of the first element to the nearest of the second, Å": {"Al–Al": [2.74, 5.34], "Al–W": [2.72, 2.74], "W–W": [2.67, 2.7]}}, "the first cell": {"vectors, Å": [[-3.138, -6.282, -12.567], [3.137, -12.564, 6.284], [-14.137, -1.573, 4.718]], "atoms, Å": [["Al", -7.86, -11.0, -4.71], ["Al", -9.42, -15.7, 0.0], ["Al", -4.72, -10.99, 1.57], ["Al", -12.56, -6.28, 3.15], ["Al", -9.43, -3.15, 3.15], ["Al", -7.85, -1.56, 1.57], ["W", -9.45, -18.86, -3.12], ["W", -7.86, -17.3, -4.72], ["W", -6.29, -15.71, -6.27], ["W", -6.27, -18.83, -3.13], ["W", -4.71, -17.28, -4.71], ["W", -3.15, -15.71, -6.28], ["W", -1.57, -14.13, -7.85], ["W", -1.57, -17.28, -4.71], ["W", -14.14, -14.13, -4.7], ["W", -12.57, -12.57, -6.27], ["W", -14.14, -17.28, -1.57], ["W", -12.57, -15.71, -3.14], ["W", -11.0, -14.14, -4.72], ["W", -9.44, -12.58, -6.3], ["W", -7.85, -10.99, -7.82], ["W", -6.29, -9.43, -9.43], ["W", -4.72, -7.86, -10.99], ["W", -12.57, -18.86, 0.0], ["W", -11.01, -17.28, -1.58], ["W", -9.42, -15.72, -3.11], ["W", -7.86, -14.12, -4.71], ["W", -6.27, -12.58, -6.29], ["W", -4.71, -11.0, -7.86], ["W", -3.14, -9.42, -9.42], ["W", -7.84, -17.29, -1.58], ["W", -6.29, -15.71, -3.14], ["W", -4.71, -14.14, -4.71], ["W", -3.13, -12.56, -6.28], ["W", -1.57, -10.99, -7.87], ["W", -4.71, -17.28, -1.57], ["W", -3.15, -15.7, -3.14], ["W", -1.56, -14.13, -4.71], ["W", -0.01, -15.7, -3.14], ["W", -15.71, -9.42, -6.27], ["W", -14.15, -7.85, -7.84], ["W", -14.13, -10.99, -4.71], ["W", -12.57, -9.41, -6.32], ["W", -10.98, -7.84, -7.87], ["W", -14.13, -14.14, -1.57], ["W", -12.57, -12.57, -3.14], ["W", -10.96, -11.0, -4.71], ["W", -9.44, -9.41, -6.29], ["W", -7.85, -7.85, -7.85], ["W", -6.28, -6.28, -9.42], ["W", -12.53, -15.71, 0.01], ["W", -11.01, -14.12, -1.58], ["W", -9.44, -12.58, -3.13], ["W", -6.27, -9.41, -6.3], ["W", -4.72, -7.86, -7.86], ["W", -3.13, -6.28, -9.43], ["W", -11.01, -17.29, 1.59], ["W", -7.84, -14.12, -1.58], ["W", -6.27, -12.58, -3.13], ["W", -4.75, -10.99, -4.7], ["W", -3.14, -9.43, -6.28], ["W", -1.57, -7.85, -7.85], ["W", -7.84, -17.29, 1.59], ["W", -6.32, -15.71, 0.0], ["W", -4.71, -14.14, -1.57], ["W", -3.14, -12.56, -3.14], ["W", -1.58, -10.99, -4.71], ["W", -3.15, -15.71, 0.01], ["W", -1.58, -14.13, -1.57], ["W", -0.01, -12.56, -3.14], ["W", 0.0, -15.71, 0.0], ["W", -14.13, -7.86, -4.71], ["W", -12.56, -6.25, -6.27], ["W", -14.13, -11.0, -1.57], ["W", -12.57, -9.43, -3.15], ["W", -11.0, -7.86, -4.72], ["W", -9.42, -6.29, -6.28], ["W", -12.57, -12.56, 0.01], ["W", -10.99, -10.99, -1.57], ["W", -9.44, -9.41, -3.12], ["W", -7.85, -7.88, -4.71], ["W", -6.29, -6.28, -6.28], ["W", -4.71, -4.71, -7.85], ["W", -12.57, -15.7, 3.15], ["W", -11.01, -14.12, 1.59], ["W", -9.43, -12.6, 0.01], ["W", -7.86, -10.99, -1.61], ["W", -6.26, -9.42, -3.13], ["W", -4.71, -7.85, -4.71], ["W", -3.14, -6.29, -6.28], ["W", -9.42, -15.71, 3.11], ["W", -7.84, -14.12, 1.59], ["W", -6.3, -12.58, -0.01], ["W", -4.71, -11.0, -1.53], ["W", -3.14, -9.43, -3.14], ["W", -1.57, -7.85, -4.71], ["W", -6.28, -15.71, 3.15], ["W", -4.71, -14.1, 1.58], ["W", -3.13, -12.58, -0.01], ["W", -1.57, -11.0, -1.57], ["W", -14.13, -11.0, 1.58], ["W", -1.57, -14.14, 1.57], ["W", 0.0, -12.56, 0.0], ["W", 1.57, -14.13, 1.58], ["W", -15.71, -6.28, -3.14], ["W", -14.13, -7.85, -1.58], ["W", -12.56, -6.29, -3.13], ["W", -12.56, -9.42, 0.0], ["W", -10.99, -7.85, -1.57], ["W", -9.42, -6.28, -3.14], ["W", -7.85, -4.71, -4.71], ["W", -12.57, -12.56, 3.14], ["W", -10.98, -11.0, 1.57], ["W", -9.43, -9.44, 0.01], ["W", -7.85, -7.85, -1.56], ["W", -6.29, -6.28, -3.13], ["W", -4.71, -4.71, -4.71], ["W", -10.99, -14.14, 4.72], ["W", -9.43, -12.56, 3.15], ["W", -7.82, -10.99, 1.57], ["W", -6.3, -9.41, -0.01], ["W", -4.71, -7.85, -1.57], ["W", -3.15, -6.29, -3.14], ["W", -1.57, -4.71, -4.72], ["W", -9.44, -15.71, 6.28], ["W", -7.86, -14.14, 4.71], ["W", -6.3, -12.58, 3.16], ["W", -3.13, -9.41, -0.01], ["W", -1.58, -7.86, -1.57], ["W", -4.72, -14.14, 4.75], ["W", -3.13, -12.58, 3.16], ["W", -1.61, -10.99, 1.58], ["W", 0.0, -9.42, 0.0], ["W", -1.57, -14.14, 4.71], ["W", 0.0, -12.57, 3.14], ["W", 1.56, -11.0, 1.57], ["W", -14.13, -4.71, -1.57], ["W", -14.15, -7.87, 1.56], ["W", -12.56, -6.28, 0.04], ["W", -10.99, -4.71, -1.57], ["W", -12.57, -9.39, 3.14], ["W", -10.98, -7.87, 1.56], ["W", -9.42, -6.3, 0.0], ["W", -7.85, -4.72, -1.57], ["W", -6.29, -3.15, -3.14], ["W", -11.0, -11.0, 4.71], ["W", -9.43, -9.42, 3.14], ["W", -7.85, -7.85, 1.58], ["W", -6.28, -6.28, 0.01], ["W", -4.71, -4.71, -1.56], ["W", -3.15, -3.14, -3.14], ["W", -11.0, -14.14, 7.86], ["W", -9.43, -12.57, 6.29], ["W", -7.86, -10.99, 4.72], ["W", -6.3, -9.41, 3.16], ["W", -4.71, -7.88, 1.57], ["W", -3.15, -6.28, 0.0], ["W", -1.54, -4.71, -1.57], ["W", -7.84, -14.11, 7.84], ["W", -6.29, -12.55, 6.27], ["W", -4.72, -10.99, 4.68], ["W", -3.13, -9.41, 3.16], ["W", -1.57, -7.85, 1.57], ["W", -0.01, -6.29, 0.01], ["W", -3.13, -12.55, 6.28], ["W", -1.57, -10.99, 4.72], ["W", 0.01, -9.43, 3.14], ["W", 0.0, -12.57, 6.29], ["W", 1.57, -11.0, 4.71], ["W", -14.15, -4.7, 1.56], ["W", -10.99, -4.71, 1.55], ["W", -9.44, -3.16, 0.02], ["W", -12.57, -9.43, 6.29], ["W", -10.97, -7.87, 4.73], ["W", -9.46, -6.25, 3.14], ["W", -7.83, -4.7, 1.56], ["W", -6.27, -3.15, -0.01], ["W", -10.99, -11.0, 7.86], ["W", -9.42, -9.43, 6.28], ["W", -7.85, -7.86, 4.72], ["W", -6.29, -6.29, 3.14], ["W", -4.71, -4.73, 1.58], ["W", -3.14, -3.14, 0.01], ["W", -1.56, -1.57, -1.57], ["W", -9.43, -12.58, 9.43], ["W", -7.85, -10.99, 7.86], ["W", -6.28, -9.43, 6.3], ["W", -4.72, -7.85, 4.72], ["W", -3.15, -6.28, 3.14], ["W", -1.57, -4.71, 1.57], ["W", -0.02, -3.13, 0.01], ["W", -1.58, -7.86, 4.71], ["W", -0.01, -6.28, 3.15], ["W", -12.53, -3.18, 3.15], ["W", -12.57, -6.28, 6.26], ["W", -10.99, -4.71, 4.74], ["W", -7.84, -4.73, 4.73], ["W", -6.3, -3.16, 3.16], ["W", -4.74, -1.58, 1.57], ["W", -11.0, -14.14, 11.0]]}, "run_times": ["relaxations with the learned potential PET-MAD, and not DFT, 4 runs (200 atoms): 23 to 24 s each on 4 vCPUs (AMD EPYC).", "PBEsol relaxation, in VASP, 4 runs (200 atoms): 775 to 1,291 s each on 32 vCPUs (AMD EPYC).", "r²SCAN single point with optical matrix elements, in VASP, 6 runs (200 atoms): 2,029 to 2,861 s each on 32 vCPUs (AMD EPYC, Intel Xeon).", "PBEsol single point with optical matrix elements, in VASP, 6 runs (200 atoms): 938 to 2,066 s each on 32 vCPUs (AMD EPYC, Intel Xeon).", "LDA single point with optical matrix elements, in VASP, 6 runs (200 atoms): 1,051 to 2,136 s each on 32 vCPUs (AMD EPYC, Intel Xeon)."]}